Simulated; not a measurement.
{"formula": "YScCTe", "space_group": "P-3m1", "property": "band gap", "method": {"name": "HSE06, without phonons or spin–orbit coupling, but for the values that name the coupling", "program": "dft", "known_error": "In our tests HSE06 closed several narrow gaps, of up to 0.3 eV, and an optical one of 0.75 eV. A zero can also be false where the real crystal has a lower symmetry."}, "notes": ["The calculation keeps the crystal's symmetry, so it could miss a gap that needs orbitals or charges to order, or atoms to pair."], "structure": {"cell": {"a": 3.729, "c": 13.513}, "sites": [["Y", "2d", "1/3", "2/3", 0.0982], ["Sc", "2d", "1/3", "2/3", 0.4138], ["C", "1a", 0, 0, 0], ["C", "1b", 0, 0, 0.5], ["Te", "2d", "1/3", "2/3", 0.7356]], "relaxed_in": "r²SCAN", "starting_structure": "a calculated one from the Open Quantum Materials Database"}, "values": {"band_gap_eV": 0.0, "band_gap_with_spin_orbit_eV": 0.0}, "ground_state": {"method": "r²SCAN", "program": "dft", "energy_above_hull_meV_per_atom": 66, "band_gap_eV": 0.0, "band_gap_with_spin_orbit_eV": 0.0, "magnetic_order": "none"}, "notes_on_the_results": {"notes": ["When HSE06 is made self-consistent with spin–orbit coupling, there is still no gap."]}, "run_times": {"this_property": ["HSE06 single point with band energies (8 atoms, 98 k-points, bands at 3 k-points): 21 s on 16 vCPUs (Intel Xeon).", "r²SCAN+SOC single point with band energies (8 atoms, 225 k-points, with a search for the band edges over many further k-points): 13 s on 16 vCPUs (Intel Xeon).", "HSE06+SOC single point with band energies (8 atoms, 98 k-points, bands at 1 k-point): 2.6 min on 16 vCPUs (Intel Xeon).", "Together these used 51 vCPU-minutes."]}}